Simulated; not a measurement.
{"material": "amorphous Ga₀.₉Y₀.₁O₁.₅ on monolayer WSe₂", "family": "amorphous insulators on monolayer channels", "design": {"channel": "WSe2", "host": "Ga", "guest": "Y", "share": 0.1, "nitrogen": 0}, "what": "one cell of amorphous Ga₀.₉Y₀.₁O₁.₅", "formula": "Ga43Y5O72", "method": "Quenched from the melt with the learned potential PET-MAD, which also gave the vibrations, and relaxed with its cell in r²SCAN (our DFT code). The gap with vibrations is from one snapshot, so its difference from the gap at rest is noisy. A gap is at Γ. It passes over one filled level for every 20 anions, and up to as many empty ones that are spread over fewer than ten atoms. The optical permittivity is from r²SCAN in VASP.", "check_against_measurements": {"summary": "This method failed its check, against 20 barriers for holes by photoemission on MoS₂ and WS₂ of one or more layers. A change of insulator was 1.31 eV off (root mean square), where 0.5 was allowed and predicting no change gives 1.28. The values were 1.0 eV off, and the worst, one each of TiO₂ and ZnO, 2.5 eV. Three changes of channel on silica were 0.95 eV off, against 0.57. Six conduction edges by internal photoemission were from 0.4 eV too low to 1.4 eV too high. These figures are from before hydrogen was tethered to the anions in the melt. The channel's gap, which the barrier for electrons subtracts, is unchecked, as are the density, the permittivity and the bonds.", "properties": {}}, "caveats": ["By our own rule, a cell is partly crystallised if its cations' strongest Bragg peak is over half a perfect crystal's. Glassy ones have 0.15 to 0.4 of it, and some lie between.", "The hybrid's gaps of these glasses can miss those of real films by about 2 eV either way. Silica's is 9.9 eV against a measured 8.9 (Afanas'ev and Stesmans, 2000)."], "quench_ps": 14.4, "partly_crystallised": false, "density_g_cm3": 4.998, "optical_permittivity_zz": 3.413, "gap_ev": {"r2scan": 2.83, "hse06": 3.963, "dielectric_dependent_pbe0": 5.122, "dielectric_dependent_pbe0_with_vibrations": 4.959}, "cations": {"Ga": {"anions_around": 4.419, "median_bond_angstrom": 1.871}, "Y": {"anions_around": 7.0, "median_bond_angstrom": 2.302}}, "largest_force_left_ev_angstrom": 0.041, "structure_from_learned_potential": {"lattice_angstrom": [[11.549, 0.0, 0.0], [0.0, 11.549, 0.0], [0.0, 0.0, 11.549]], "sites_fractional": [["O", 0.1558, 0.7103, 0.8166], ["O", 0.9538, 0.8664, 0.5781], ["O", 0.5909, 0.9033, 0.3766], ["O", 0.6052, 0.3976, 0.3538], ["O", 0.1666, 0.9152, 0.6467], ["Ga", 0.883, 0.3629, 0.4668], ["Ga", 0.2976, 0.8714, 0.5677], ["O", 0.5845, 0.2268, 0.9611], ["O", 0.0911, 0.9323, 0.3643], ["Y", 0.2371, 0.3507, 0.4615], ["O", 0.0706, 0.2953, 0.838], ["O", 0.6829, 0.9575, 0.1554], ["Ga", 0.1052, 0.6054, 0.1892], ["O", 0.9157, 0.6949, 0.8923], ["Ga", 0.9347, 0.6136, 0.5609], ["O", 0.8419, 0.8401, 0.3399], ["Ga", 0.9815, 0.7415, 0.0308], ["O", 0.0121, 0.8969, 0.0456], ["O", 0.2467, 0.4568, 0.0839], ["Ga", 0.4957, 0.4603, 0.461], ["Ga", 0.6985, 0.6109, 0.5148], ["Y", 0.5467, 0.0886, 0.0983], ["Ga", 0.4378, 0.2049, 0.8793], ["Ga", 0.5371, 0.746, 0.3881], ["Ga", 0.2823, 0.3039, 0.0381], ["O", 0.837, 0.7308, 0.112], ["O", 0.985, 0.6765, 0.4223], ["O", 0.8101, 0.0212, 0.6516], ["Ga", 0.4946, 0.7114, 0.9304], ["O", 0.6205, 0.2107, 0.7174], ["Y", 0.6751, 0.0435, 0.7975], ["O", 0.378, 0.6445, 0.0109], ["O", 0.2389, 0.5352, 0.4815], ["Ga", 0.1406, 0.8618, 0.7975], ["O", 0.4205, 0.3394, 0.5253], ["Ga", 0.0514, 0.8154, 0.4604], ["Y", 0.2377, 0.6012, 0.662], ["O", 0.2127, 0.3668, 0.6512], ["O", 0.3832, 0.3611, 0.918], ["O", 0.1017, 0.6297, 0.0307], ["Ga", 0.796, 0.8537, 0.6299], ["Ga", 0.3746, 0.9445, 0.921], ["Ga", 0.0734, 0.9233, 0.1985], ["Ga", 0.0647, 0.0895, 0.377], ["O", 0.2495, 0.6149, 0.2481], ["Ga", 0.1471, 0.1282, 0.8613], ["O", 0.2241, 0.9813, 0.1802], ["O", 0.4918, 0.0499, 0.8911], ["O", 0.7653, 0.0835, 0.374], ["O", 0.6333, 0.7271, 0.0087], ["Ga", 0.8777, 0.4155, 0.187], ["O", 0.1898, 0.5019, 0.8372], ["Ga", 0.2767, 0.1363, 0.2301], ["Ga", 0.2956, 0.6595, 0.3965], ["Ga", 0.9355, 0.9848, 0.9363], ["O", 0.3949, 0.2232, 0.1366], ["O", 0.6033, 0.4957, 0.5797], ["O", 0.8459, 0.3261, 0.3138], ["O", 0.6571, 0.4518, 0.837], ["O", 0.3582, 0.3849, 0.3047], ["Ga", 0.0228, 0.0029, 0.6438], ["Ga", 0.6869, 0.2359, 0.3709], ["O", 0.3995, 0.9843, 0.5426], ["Ga", 0.2458, 0.5754, 0.9641], ["O", 0.5773, 0.6597, 0.7925], ["O", 0.0366, 0.5744, 0.6693], ["O", 0.7799, 0.9513, 0.9399], ["O", 0.2056, 0.7641, 0.4837], ["O", 0.3916, 0.2303, 0.7277], ["O", 0.9821, 0.0979, 0.5104], ["Ga", 0.501, 0.227, 0.6088], ["O", 0.4497, 0.5971, 0.3902], ["O", 0.8027, 0.6941, 0.6134], ["O", 0.9987, 0.0767, 0.2261], ["Ga", 0.0758, 0.2905, 0.6767], ["Ga", 0.73, 0.8438, 0.056], ["O", 0.7707, 0.2596, 0.5162], ["O", 0.9142, 0.4767, 0.8909], ["Ga", 0.0283, 0.1854, 0.1148], ["O", 0.0263, 0.3361, 0.5292], ["O", 0.6512, 0.8805, 0.7033], ["O", 0.3978, 0.5048, 0.72], ["O", 0.4315, 0.9223, 0.0723], ["O", 0.8318, 0.5099, 0.4952], ["Ga", 0.5535, 0.5153, 0.7316], ["Ga", 0.3621, 0.9032, 0.2136], ["O", 0.6722, 0.6429, 0.3412], ["Ga", 0.5241, 0.7782, 0.6877], ["Ga", 0.4912, 0.3217, 0.2324], ["Ga", 0.4899, 0.0227, 0.4225], ["Ga", 0.7311, 0.943, 0.3078], ["O", 0.2784, 0.1743, 0.9364], ["O", 0.9958, 0.9384, 0.7975], ["O", 0.5084, 0.4747, 0.1584], ["Ga", 0.8975, 0.7073, 0.2763], ["Ga", 0.6735, 0.2965, 0.8477], ["O", 0.1746, 0.2333, 0.143], ["O", 0.5884, 0.7301, 0.539], ["Ga", 0.3145, 0.3779, 0.7731], ["O", 0.0456, 0.7584, 0.2115], ["O", 0.8138, 0.2266, 0.8619], ["O", 0.748, 0.4893, 0.1275], ["O", 0.2, 0.1726, 0.3709], ["O", 0.6088, 0.2125, 0.2318], ["Ga", 0.822, 0.1086, 0.521], ["Ga", 0.6399, 0.5192, 0.2424], ["O", 0.562, 0.1558, 0.4755], ["O", 0.4171, 0.047, 0.2782], ["O", 0.4409, 0.8277, 0.8378], ["Ga", 0.9328, 0.3197, 0.9117], ["O", 0.2222, 0.9686, 0.882], ["O", 0.0191, 0.1171, 0.9684], ["Ga", 0.3549, 0.5077, 0.1929], ["Ga", 0.0286, 0.5854, 0.8316], ["Y", 0.761, 0.583, 0.9477], ["O", 0.9622, 0.5472, 0.23], ["O", 0.3898, 0.7928, 0.3235], ["O", 0.9414, 0.315, 0.0787], ["O", 0.3735, 0.7467, 0.6336], ["O", 0.1024, 0.1314, 0.704]]}, "structure_after_r2scan": {"lattice_angstrom": [[11.292, 0.096, 0.111], [0.096, 11.782, 0.048], [0.111, 0.048, 11.477]], "sites_fractional": [["O", 0.157, 0.7103, 0.825], ["O", 0.9523, 0.8652, 0.5787], ["O", 0.5943, 0.9084, 0.382], ["O", 0.6104, 0.4029, 0.3512], ["O", 0.1682, 0.9113, 0.6529], ["Ga", 0.8836, 0.3615, 0.4687], ["Ga", 0.2924, 0.8668, 0.5597], ["O", 0.5866, 0.2079, 0.9494], ["O", 0.0969, 0.9341, 0.3659], ["Y", 0.2385, 0.3563, 0.4571], ["O", 0.0823, 0.2904, 0.8405], ["O", 0.6824, 0.9583, 0.1611], ["Ga", 0.1012, 0.615, 0.2014], ["O", 0.9108, 0.6931, 0.9003], ["Ga", 0.9377, 0.6111, 0.5633], ["O", 0.8495, 0.8465, 0.3487], ["Ga", 0.9756, 0.7416, 0.0392], ["O", 0.0074, 0.8945, 0.048], ["O", 0.247, 0.4522, 0.0822], ["Ga", 0.4917, 0.4674, 0.4551], ["Ga", 0.7027, 0.61, 0.5168], ["Y", 0.5509, 0.0926, 0.1016], ["Ga", 0.4342, 0.1957, 0.8697], ["Ga", 0.5364, 0.7592, 0.3949], ["Ga", 0.2823, 0.3016, 0.0371], ["O", 0.8291, 0.7351, 0.123], ["O", 0.9786, 0.6737, 0.4217], ["O", 0.7938, 0.0158, 0.6426], ["Ga", 0.4894, 0.7067, 0.938], ["O", 0.6214, 0.2106, 0.7125], ["Y", 0.6692, 0.0401, 0.7958], ["O", 0.375, 0.6319, 0.0214], ["O", 0.2621, 0.5377, 0.484], ["Ga", 0.1382, 0.859, 0.8038], ["O", 0.4238, 0.3431, 0.5196], ["Ga", 0.0383, 0.8147, 0.4486], ["Y", 0.2413, 0.6064, 0.6626], ["O", 0.2105, 0.3679, 0.6479], ["O", 0.3829, 0.3514, 0.9129], ["O", 0.0977, 0.6301, 0.0403], ["Ga", 0.7921, 0.8494, 0.6288], ["Ga", 0.3725, 0.9427, 0.9209], ["Ga", 0.0705, 0.9233, 0.2001], ["Ga", 0.0679, 0.0887, 0.3782], ["O", 0.2531, 0.6179, 0.2467], ["Ga", 0.1477, 0.1238, 0.8651], ["O", 0.2235, 0.9856, 0.1779], ["O", 0.4844, 0.0411, 0.8664], ["O", 0.7698, 0.0888, 0.3694], ["O", 0.6287, 0.7262, 0.0141], ["Ga", 0.8858, 0.418, 0.1848], ["O", 0.186, 0.5026, 0.8382], ["Ga", 0.2765, 0.1389, 0.2275], ["Ga", 0.3015, 0.6626, 0.3921], ["Ga", 0.9307, 0.9837, 0.9395], ["O", 0.397, 0.2292, 0.1391], ["O", 0.5975, 0.503, 0.5766], ["O", 0.8502, 0.3293, 0.3132], ["O", 0.6557, 0.445, 0.8367], ["O", 0.3639, 0.4014, 0.3016], ["Ga", 0.0243, 0.9973, 0.6444], ["Ga", 0.6935, 0.2406, 0.3641], ["O", 0.3858, 0.9839, 0.5321], ["Ga", 0.2373, 0.5721, 0.9671], ["O", 0.5757, 0.6527, 0.7987], ["O", 0.0424, 0.5812, 0.6712], ["O", 0.7712, 0.9523, 0.9435], ["O", 0.1995, 0.7597, 0.4809], ["O", 0.3859, 0.231, 0.7208], ["O", 0.9827, 0.0947, 0.5143], ["Ga", 0.5018, 0.231, 0.6038], ["O", 0.4677, 0.6089, 0.3799], ["O", 0.8038, 0.6916, 0.6176], ["O", 0.9964, 0.0764, 0.2292], ["Ga", 0.0806, 0.2804, 0.6758], ["Ga", 0.722, 0.8437, 0.0595], ["O", 0.7685, 0.2593, 0.5137], ["O", 0.9148, 0.4774, 0.8861], ["Ga", 0.0229, 0.1825, 0.115], ["O", 0.029, 0.3296, 0.5286], ["O", 0.6493, 0.8716, 0.7153], ["O", 0.3953, 0.5036, 0.7234], ["O", 0.4378, 0.9266, 0.0696], ["O", 0.8354, 0.5036, 0.5101], ["Ga", 0.5533, 0.5123, 0.7328], ["Ga", 0.3639, 0.9098, 0.2127], ["O", 0.7078, 0.6396, 0.3378], ["Ga", 0.5233, 0.774, 0.6948], ["Ga", 0.495, 0.3307, 0.2287], ["Ga", 0.4877, 0.0275, 0.4214], ["Ga", 0.7381, 0.949, 0.3112], ["O", 0.2814, 0.1654, 0.9423], ["O", 0.9881, 0.9348, 0.7984], ["O", 0.5197, 0.4787, 0.1517], ["Ga", 0.8717, 0.7018, 0.2868], ["Ga", 0.676, 0.2921, 0.841], ["O", 0.1704, 0.2331, 0.1414], ["O", 0.5968, 0.7347, 0.5392], ["Ga", 0.3092, 0.3783, 0.7721], ["O", 0.0403, 0.7624, 0.2193], ["O", 0.8237, 0.2327, 0.8534], ["O", 0.7559, 0.4916, 0.1219], ["O", 0.2016, 0.1763, 0.3704], ["O", 0.614, 0.22, 0.2262], ["Ga", 0.8186, 0.1096, 0.5202], ["Ga", 0.6486, 0.5222, 0.2426], ["O", 0.5601, 0.1559, 0.4713], ["O", 0.421, 0.0494, 0.273], ["O", 0.4267, 0.8155, 0.8439], ["Ga", 0.9382, 0.3243, 0.9092], ["O", 0.2158, 0.966, 0.8875], ["O", 0.0143, 0.1125, 0.9708], ["Ga", 0.3609, 0.5179, 0.1748], ["Ga", 0.0271, 0.5887, 0.8335], ["Y", 0.7547, 0.5798, 0.9438], ["O", 0.9621, 0.5451, 0.238], ["O", 0.3898, 0.8009, 0.3242], ["O", 0.9409, 0.3141, 0.0759], ["O", 0.3764, 0.7476, 0.6285], ["O", 0.1004, 0.1252, 0.7076]]}, "run_times": ["r²SCAN and HSE06 on the channel in our DFT code, 2 runs (3 to 12 atoms): 24 to 45 s each on 16 vCPUs (AMD EPYC, Intel Xeon).", "melt, quench and vibrations of the glass with PET-MAD, 6 runs (120 atoms): 2,027 to 2,249 s each on 4 vCPUs (AMD EPYC).", "r²SCAN relaxation of the glass in our DFT code, 6 runs (120 atoms): 120 to 262 s each on 16 vCPUs (AMD EPYC).", "levels of the glass in our DFT code, once with HSE06 and twice with dielectric-dependent PBE0, 6 runs (120 atoms): 415 to 576 s each on 16 vCPUs (AMD EPYC, Intel Xeon).", "melt and quench of the film with PET-MAD, 16 runs (157 atoms): 1,183 to 3,235 s each on 4 vCPUs (AMD EPYC, Intel Xeon).", "relaxation of the sheet on the film with PET-MAD and D3, 16 runs (193 atoms): 450 to 908 s each on 4 vCPUs (AMD EPYC).", "r²SCAN+rVV10 relaxation of the stack in our DFT code, 16 runs (193 atoms): 82 to 272 s each on 16 vCPUs (AMD EPYC, Intel Xeon)."]}